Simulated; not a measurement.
{"formula": "SnSe", "space_group": "Cmcm", "property": "orbital make-up of the electronic states", "method": {"name": "r²SCAN+rVV10, with Löwdin's projections of the states", "program": "our DFT code", "known_error": "In our tests on 61 crystals, our DFT code and VASP agreed within 0.05 eV on a centre and 1 point on a share nine times in ten, but another choice of orbitals often changes a share by 10 to 60% of itself, and typically moves a centre by 0.1 eV, or by 0.3 for an early metal's d and 0.7 for a metal's p."}, "notes": ["Our DFT code projects the states on free atoms' orbitals, made orthogonal by Löwdin's method, and our own script averages over energy, so counts and shares are approximate.", "A shell's centre is the mean energy of the middle 80% of its filled states, over all its element's atoms, and its marks are the means around their 10% and 90% points. Its count includes its share of the bonds, so a formally empty shell has one too.", "Energies are from the valence-band top, and states are counted down to −17 eV. A shell may have gaps between its marks, so its centre is a mean and needn't be a level. Weight in a distant band can pull a mark far out, and the centre too.", "The shares of the highest filled and the lowest empty state are means over any states that are degenerate with them. Those within 0.3 eV can differ, since a flatter band nearby can outweigh that state.", "The rest of the states lies in shells that aren't named, such as most elements' outer s, or in no orbital, as between the atoms.", "These states are calculated without spin–orbit coupling, which would split Se 4p and Sn 5p.", "The remaining notes are on the crystal's structure and ground state.", "A real form can lie above another if it is made at high pressure or temperature. DFT can also misrank two forms, as r²SCAN puts rutile above anatase, and hcp Co above bcc."], "caution": "The crystal's structure or ground state is in some doubt; see the notes after the results.", "values": {"filled_shells": {"Sn 5s": {"electrons_per_atom": 1.8, "centre_eV": -6.05, "lower_mark_eV": -9.2, "upper_mark_eV": -1.1}, "Sn 5p": {"electrons_per_atom": 1.8, "centre_eV": null, "lower_mark_eV": null, "upper_mark_eV": -1.3}, "Se 4p": {"electrons_per_atom": 4.5, "centre_eV": -3.05, "lower_mark_eV": -6.5, "upper_mark_eV": -1.0}}, "shares_within_0.3_eV_of_the_valence_band_top_percent": {"Se 4p": 53, "Sn 5s": 31, "Sn 5p": 13, "the rest": 3}, "shares_within_0.3_eV_of_the_conduction_band_bottom_percent": {"Sn 5p": 72, "Sn 5s": 14, "Se 4p": 7, "the rest": 7}, "shares_of_the_highest_filled_state_percent": {"Se 4p": 57, "Sn 5s": 33, "Sn 5p": 8, "the rest": 1}, "shares_of_the_lowest_empty_state_percent": {"Sn 5p": 77, "Sn 5s": 12, "Se 4p": 2, "the rest": 8}}, "structure": {"cell": {"a": 4.249, "b": 11.787, "c": 4.224}, "sites": [["Sn", "4c", 0, 0.1252, 0.25], ["Se", "4c", 0, 0.3547, 0.25]], "relaxed_in": "r²SCAN+rVV10", "starting_structure": "a calculated one from the Materials Project"}, "ground_state": {"method": "r²SCAN+rVV10", "program": "our DFT code", "energy_above_hull_meV_per_atom": 20, "magnetic_order": "none"}, "notes_on_the_results": {"notes": ["Part of Sn 5p lies far down, among the s bands, which pull its lower mark down to −12.5 eV, and can pull its centre too, which comes out at −4.24 eV, so neither is given as a value.", "The remaining notes are on the crystal's structure and ground state.", "The crystal lies 20 meV per atom above another structure of this formula, one from the Materials Project in space group Pnma.", "In r²SCAN+rVV10, a gap as narrow as this crystal's is often half the real one, or less."]}, "run_times": {"this_property": ["Our DFT code, r²SCAN+rVV10 single point with density of states (4 atoms, 448 k-points, 2,548-point k-mesh for the density of states): 10 s on 16 vCPUs (AMD EPYC)."]}}